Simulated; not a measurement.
{"formula": "Y4AsTe2S", "space_group": "P2/m", "property": "Bader charges", "method": {"name": "r²SCAN+rVV10, with Bader's analysis of the density", "program": "our DFT code", "known_error": "In our tests on over 100 crystals, our DFT code's and VASP's mean charges of an element differed by 0.01 e in the median, and by about 0.3 e at most, in perchlorates, where our DFT code's match a calculation with all the electrons."}, "notes": ["A Bader charge is not an oxidation state: in a salt it's usually smaller, and in an alloy it also counts how the atoms share the space.", "Our own script averages the atoms' charges, and gives any maximum of the density on a bond between two like atoms of a non-metal or metalloid to those atoms.", "Electrons between the atoms, as in an electride, count as an atom's unless the density has a maximum there.", "The values leave out spin–orbit coupling."], "structure": {"cell": {"a": 7.13, "b": 4.128, "c": 7.388, "beta": 108.88}, "sites": [["Y", "2m", 0.2676, 0, 0.7906], ["Y", "2n", 0.2419, 0.5, 0.2133], ["As", "1a", 0, 0, 0], ["Te", "1f", 0, 0.5, 0.5], ["Te", "1g", 0.5, 0, 0.5], ["S", "1e", 0.5, 0.5, 0]], "relaxed_in": "r²SCAN+rVV10", "starting_structure": "a calculated one from the Alexandria database"}, "values": {"mean_charges_e": {"Y": 1.69, "As": -2.08, "Te": -1.45, "S": -1.8}, "mean_basin_volumes_Å3": {"Y": 16.3, "As": 33.1, "Te": 39.4, "S": 28.6}}, "ground_state": {"method": "r²SCAN+rVV10", "program": "our DFT code", "energy_above_hull_meV_per_atom": 29, "magnetic_order": "none"}, "run_times": {"this_property": ["Our DFT code, r²SCAN+rVV10 single point with Bader charges (8 atoms, 420 k-points): 15 s on 16 vCPUs (AMD EPYC)."]}}